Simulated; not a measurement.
{"formula": "TaCo4Cu", "space_group": "F-43m", "property": "magnetic ground state among collinear orders", "method": {"name": "r²SCAN", "program": "dft", "known_error": "On metals of V to Ni other than oxides and halides in our tests, it told rightly whether a magnet has a net moment or is an antiferromagnet in 82 of 96, made strong magnets' net moments 14% too large on average, and gave moments to 13 of 22 that have no magnetic order. Its competing phases and elements may have used any of our builds. Put on one zero, their energies agreed within 0.13 meV per atom in nine of ten, but about one magnetic run in fifty ended in another state."}, "notes": ["The moments are spins alone, and a site's is that within a sphere whose radius is about 0.4 of its atom's shortest bond.", "The values with spin–orbit coupling rest on a further run, with no atom moved and the spins started along c. All the others leave it out.", "Moments that are too large can reverse the polarisation's sign, as they do in iron.", "r²SCAN puts the magnetic metals Cr, Fe and Co too low in energy beside many of their compounds, so one that has been made can seem unstable, most of all where that element is among its competing phases.", "In our tests r²SCAN made most magnetic metals' net moments too large, a few by over half. A weak moment can be several times too large, and even a large one may not be real."], "caution": "Some of these results are doubtful; see the notes after them.", "structure": {"cell": {"a": 6.616}, "sites": [["Ta", "4a", 0, 0, 0], ["Co", "16e", 0.6251, 0.6251, 0.6251], ["Cu", "4c", 0.25, 0.25, 0.25]], "relaxed_in": "r²SCAN", "starting_structure": "a calculated one from the Alexandria database"}, "values": {"magnetic_order": "ferromagnetic", "kind_of_order_is_decided_in_this_method": true, "net_moment_μB_per_formula_unit": 5.62, "magnetisation_T": 0.9, "site_moments_μB": {"Ta": -0.44, "Co": 1.67, "Cu": -0.05}, "spin_polarisation_at_fermi_level_percent": -59, "with_spin_orbit": {"sizes_of_spin_moments_μB": {"Ta": 0.45, "Co": 1.65}, "net_spin_moment_μB_per_formula_unit": 5.51}, "without_it_on_the_same_k_points": {"sizes_of_spin_moments_μB": {"Ta": 0.45, "Co": 1.65}, "net_spin_moment_μB_per_formula_unit": 5.51}, "list_of_orders": [{"order": "parallel spins", "energy_meV_per_magnetic_atom": 0}, {"order": "spins opposed in 1/4 of the Co–Co pairs at 2.34 Å and half at 4.05 Å", "energy_meV_per_magnetic_atom": 57}, {"order": "spins opposed in 1/3 of the Co–Co pairs at 2.34 Å and 2/3 at 4.05 Å", "energy_meV_per_magnetic_atom": 85}, {"order": "spins opposed in 2/3 of the Co–Co pairs at 2.34 Å and 1/3 at 4.05 Å (1.3 μB on Co)", "energy_meV_per_magnetic_atom": 156}]}, "ground_state": {"method": "r²SCAN", "program": "dft", "energy_above_hull_meV_per_atom": 71}, "notes_on_the_results": {"notes": ["By their coarse meshes of k-points, the list's energies can be several meV off.", "The polarisation is averaged over about 0.1 eV, and is negative since it favours the minority spin.", "The opposed moments on Ta are too small to count in the order's name, and over 0.5 μB they would make it ferrimagnetic.", "This is the lowest state found from nine collinear starts. The list's distances and energies, per Co, are from rougher runs with fewer k-points, on the structure relaxed from parallel spins. With the two compared states relaxed and with the full k-points, the best other state lies 38 meV per Co higher. The list leaves out further states, from +97 up.", "The best other state, which lay at +58 meV per Co in the rougher runs, has relaxed into a structure that differs from the ground state's by a strain of up to 2.3% and shifts of up to 0.04 Å. A start with parallel spins that is relaxed from there reaches no clearly lower form."]}}